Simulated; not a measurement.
{"formula": "SrMg3Si2", "space_group": "C2/m", "property": "Bader charges", "method": {"name": "r²SCAN, with Bader's analysis of the density", "program": "our DFT code", "known_error": "In our tests on over 100 crystals, our DFT code's and VASP's mean charges of an element differed by 0.01 e in the median, and by about 0.3 e at most, in perchlorates, where our DFT code's match a calculation with all the electrons."}, "notes": ["Sites are numbered by element in the order of the structure's list, and are given only where an element's atoms differ by 0.05 e or more.", "A Bader charge is not an oxidation state: in a salt it's usually smaller, and in an alloy it also counts how the atoms share the space.", "Our own script averages the atoms' charges, and gives any maximum of the density on a bond between two like atoms of a non-metal or metalloid to those atoms.", "Electrons between the atoms, as in an electride, count as an atom's unless the density has a maximum there."], "structure": {"cell": {"a": 17.832, "b": 4.351, "c": 10.921, "beta": 104.17}, "sites": [["Sr", "2a", 0, 0, 0], ["Sr", "4i", 0.1545, 0, 0.7039], ["Mg", "2d", 0, 0.5, 0.5], ["Mg", "4i", 0.0432, 0, 0.3417], ["Mg", "4i", 0.2143, 0, 0.3933], ["Mg", "4i", 0.323, 0, 0.027], ["Mg", "4i", 0.3759, 0, 0.7879], ["Si", "4i", 0.1969, 0, 0.1359], ["Si", "4i", 0.3571, 0, 0.5346], ["Si", "4i", 0.4675, 0, 0.2117]], "relaxed_in": "r²SCAN", "starting_structure": "a calculated one from the Alexandria database"}, "values": {"mean_charges_e": {"Sr": 1.37, "Mg": 1.45, "Si": -2.86}, "charges_of_unlike_sites_e": {"Mg1": 1.34, "Mg2": 1.39, "Mg3": 1.5, "Mg4": 1.48, "Mg5": 1.5, "Si1": -2.92, "Si2": -3.02, "Si3": -2.64}, "mean_basin_volumes_Å3": {"Sr": 20.8, "Mg": 7.9, "Si": 46.2}}, "ground_state": {"method": "r²SCAN", "program": "our DFT code", "energy_above_hull_meV_per_atom": 52, "magnetic_order": "none"}, "run_times": {"this_property": ["Our DFT code, r²SCAN single point with Bader charges (18 atoms, 240 k-points): 17 s on 16 vCPUs (AMD EPYC)."]}}